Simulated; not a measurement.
{"formula": "MnGaCr2Te6", "space_group": "R3", "property": "band gap", "method": {"name": "HSE06, without phonons or spin–orbit coupling", "program": "dft", "known_error": "In our tests HSE06 left no gap in two magnets that are measured to have one of about 1 eV or more."}, "notes": ["The calculation keeps the crystal's symmetry, so it could miss a gap that needs orbitals or charges to order, or atoms to pair.", "The remaining notes are on the crystal's structure and ground state.", "r²SCAN+rVV10 can give a metal moments that are too large, or that the real one lacks, and can choose the wrong order."], "caution": "The crystal's structure or ground state is in some doubt; see the notes after the results.", "structure": {"cell": {"a": 6.957, "c": 18.632}, "sites": [["Mn", "3a", 0, 0, 0], ["Ga", "3a", 0, 0, 0.4922], ["Cr", "3a", 0, 0, 0.1933], ["Cr", "3a", 0, 0, 0.6892], ["Te", "9b", -0.0015, 0.6884, 0.5964], ["Te", "9b", 0.0314, 0.3542, 0.7627]], "relaxed_in": "r²SCAN+rVV10", "starting_structure": "a calculated one from the Alexandria database"}, "values": {"band_gap_eV": 0.0}, "ground_state": {"method": "r²SCAN+rVV10", "program": "dft", "energy_above_hull_meV_per_atom": 92, "band_gap_eV": 0.0, "band_gap_with_spin_orbit_eV": 0.0, "magnetic_order": "ferromagnetic"}, "notes_on_the_results": {"notes": ["The valence and conduction bands overlap, by at least 0.69 eV.", "It isn't counted as a half-metal in HSE06: the minority spin has a gap of 0.67 eV, but the Fermi level lies at or beyond its lower edge.", "The remaining notes are on the crystal's structure and ground state.", "The Mn ions lie on a symmetry axis and, by a rough count from the net moment, may have their d level partly filled, and no run started from a Jahn–Teller distortion that alternates from ion to ion. So r²SCAN+rVV10 could have missed a gap that needs such a distortion, or an order of the orbitals or charges."]}, "run_times": {"this_property": ["HSE06 single point with band energies, 2 runs (10 atoms, 4×4×4 k-mesh, bands at 7 k-points, spin-polarised): 77 to 83 s each on 16 vCPUs (AMD EPYC).", "PBEsol+U single point, 6 runs (10 atoms, 16 k-points, spin-polarised): 8 to 15 s each on 4 vCPUs (Intel Xeon), summing to 73 s.", "PBEsol+U search for the lowest filling of the orbitals (10 atoms, 16 k-points, spin-polarised, light settings): 17 s on 4 vCPUs (Intel Xeon).", "Together these used 49 vCPU-minutes."]}}